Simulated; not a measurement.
{"material": "amorphous Nb₀.₈Si₀.₂O₂.₄ on 4H-SiC", "family": "amorphous insulators on GaN and silicon carbide", "design": {"channel": "4H-SiC", "host": "Nb", "guest": "Si", "share": 0.2, "nitrogen": 0}, "what": "one cell of amorphous Nb₀.₈Si₀.₂O₂.₄", "formula": "Nb24O72Si6", "method": "Quenched from the melt with the learned potential PET-MAD, which also gave the vibrations, and relaxed with its cell in r²SCAN (our DFT code). The gap with vibrations is from one snapshot, so its difference from the gap at rest is noisy. A gap is at Γ. It passes over one filled level for every 20 anions, and up to as many empty ones that are spread over fewer than ten atoms. The number of empty levels that are passed over is 0 in r²SCAN, 0 in HSE06, and in dielectric-dependent PBE0 0 at rest and 1 in the snapshot. So those four gaps may not all end on the same level. With no empty level passed over in each, and the same filled ones, the gaps would be 3.55, 4.59, 5.62 and 5.02 eV. Our DFT code is version 0.2.0, and VASP is version 6.6.1, in our patched build r10. PET-MAD gives forces in two ways, as the gradient of its energy and by a quicker direct prediction, which needn't agree with it. This cell was quenched with the gradient, and the glasses in the method's own check against measurements with the direct forces. The optical permittivity is from r²SCAN in VASP.", "check_against_measurements": {"summary": "Barriers for holes were compared with 18 photoemission values from three groups, mostly of simple oxides on GaN. A change of insulator within one group's values was 0.63 eV off, against 1.03 eV for predicting no change, but among the metal oxides alone it was hardly better than predicting no change. Barriers for electrons failed the same check (1.6 eV off, no better than no change), and oxynitrides, the interface's own dipole and the other properties are unchecked.", "properties": {"barrier for holes": {"bar": "missed, with an error in a change of 0.63 eV, where 0.5 was allowed and predicting no change gives 1.03", "least_change_taken_as_resolved": "0.65 eV"}}, "failed": {"barrier for electrons": "an error in a change of 1.63 eV, against a bar of 0.50 and 1.60 for predicting no change"}}, "known_limit": "Against 12 measured cases on GaN and SiC, ten of this method's conduction edges were within about 0.8 eV, as often high as low. MgO's was about 3 eV too low, and that of an oxide of Al and Ti 1.5 eV too high. So a change in the barrier for electrons between insulators was no better than predicting none.", "caveats": ["By our own rule, a cell is partly crystallised if its cations' strongest Bragg peak is over half a perfect crystal's. Glassy ones have 0.15 to 0.4 of it, and some lie between.", "The hybrid's gaps of these glasses can miss those of real films by about 2 eV either way. Silica's is 9.9 eV against a measured 8.9 (Afanas'ev and Stesmans, 2000), and MgO's barriers on GaN are 2.3 eV for holes and 0.1 for electrons, against a measured 1.2 and 2.8 (Supardan and colleagues, 2019)."], "quench_ps": 13.8, "partly_crystallised": false, "density_g_cm3": 3.408, "optical_permittivity_zz": 3.575, "gap_ev": {"r2scan": 3.553, "hse06": 4.586, "dielectric_dependent_pbe0": 5.622, "dielectric_dependent_pbe0_with_vibrations": 5.205}, "cations": {"Nb": {"anions_around": 5.375, "median_bond_angstrom": 1.939}, "Si": {"anions_around": 4.0, "median_bond_angstrom": 1.626}}, "largest_force_left_ev_angstrom": 0.052, "structure_from_learned_potential": {"lattice_angstrom": [[12.059, 0.0, 0.0], [0.0, 12.059, 0.0], [0.0, 0.0, 12.059]], "sites_fractional": [["O", 0.7232, 0.3216, 0.4], ["Nb", 0.5086, 0.0652, 0.4211], ["Nb", 0.4922, 0.118, 0.1558], ["O", 0.7644, 0.8148, 0.5465], ["Nb", 0.7981, 0.0261, 0.1809], ["O", 0.2998, 0.5838, 0.3857], ["O", 0.3628, 0.7841, 0.674], ["Nb", 0.8672, 0.4904, 0.4695], ["O", 0.1231, 0.4691, 0.3111], ["O", 0.747, 0.3936, 0.7951], ["Nb", 0.2899, 0.3091, 0.126], ["O", 0.6838, 0.6344, 0.2481], ["O", 0.9976, 0.046, 0.9299], ["O", 0.1427, 0.2843, 0.1671], ["O", 0.2816, 0.8011, 0.4323], ["Nb", 0.2683, 0.425, 0.3886], ["O", 0.4486, 0.5454, 0.832], ["O", 0.5376, 0.4811, 0.026], ["Nb", 0.986, 0.6562, 0.9915], ["O", 0.222, 0.8429, 0.0491], ["O", 0.9879, 0.5786, 0.4595], ["Nb", 0.862, 0.2077, 0.4186], ["O", 0.3771, 0.5593, 0.6324], ["O", 0.0908, 0.0664, 0.157], ["O", 0.0091, 0.1765, 0.3544], ["O", 0.4342, 0.0992, 0.708], ["O", 0.842, 0.696, 0.0586], ["O", 0.0026, 0.4131, 0.7693], ["O", 0.1176, 0.6999, 0.3324], ["O", 0.4391, 0.0667, 0.0167], ["Nb", 0.135, 0.4063, 0.8803], ["O", 0.556, 0.4916, 0.3438], ["Si", 0.5756, 0.3566, 0.0515], ["O", 0.5737, 0.7141, 0.415], ["O", 0.6368, 0.2949, 0.9506], ["O", 0.7094, 0.8838, 0.1723], ["O", 0.8861, 0.4799, 0.3064], ["Si", 0.2513, 0.7003, 0.3465], ["O", 0.5376, 0.9098, 0.6385], ["Nb", 0.717, 0.7346, 0.1351], ["O", 0.3084, 0.7367, 0.2307], ["O", 0.6129, 0.9589, 0.4361], ["O", 0.9104, 0.3435, 0.4977], ["O", 0.3613, 0.9319, 0.8301], ["O", 0.0639, 0.859, 0.1932], ["Si", 0.3202, 0.7664, 0.1036], ["Nb", 0.9857, 0.8392, 0.3217], ["O", 0.1009, 0.5486, 0.9251], ["O", 0.0293, 0.7956, 0.969], ["Nb", 0.9285, 0.176, 0.9556], ["Nb", 0.8714, 0.4862, 0.7669], ["O", 0.2086, 0.0389, 0.3578], ["Nb", 0.3921, 0.9507, 0.6735], ["O", 0.4703, 0.2801, 0.0906], ["O", 0.6544, 0.3573, 0.1643], ["Nb", 0.1444, 0.1681, 0.2825], ["O", 0.8579, 0.1621, 0.0879], ["O", 0.5238, 0.2126, 0.3136], ["Si", 0.6993, 0.2735, 0.8337], ["O", 0.7256, 0.5621, 0.4529], ["O", 0.2234, 0.2675, 0.3708], ["O", 0.849, 0.5387, 0.6294], ["O", 0.838, 0.1187, 0.5252], ["O", 0.3465, 0.6508, 0.036], ["Si", 0.5105, 0.2021, 0.6657], ["Nb", 0.3277, 0.4173, 0.6258], ["O", 0.3932, 0.3877, 0.476], ["O", 0.1996, 0.4264, 0.5348], ["Nb", 0.4579, 0.6735, 0.7185], ["O", 0.543, 0.1734, 0.537], ["Nb", 0.6068, 0.346, 0.3123], ["Nb", 0.3344, 0.9582, 0.9769], ["O", 0.3174, 0.1646, 0.179], ["Nb", 0.4815, 0.6193, 0.9626], ["Nb", 0.0696, 0.9526, 0.0579], ["Nb", 0.2131, 0.9349, 0.472], ["O", 0.3339, 0.4096, 0.2313], ["O", 0.607, 0.6954, 0.0377], ["O", 0.0275, 0.5999, 0.131], ["O", 0.2521, 0.3649, 0.9812], ["Nb", 0.6244, 0.8158, 0.531], ["O", 0.4189, 0.8518, 0.0706], ["O", 0.3911, 0.002, 0.4949], ["Si", 0.6319, 0.6029, 0.3687], ["O", 0.904, 0.9571, 0.0897], ["O", 0.5853, 0.6916, 0.6398], ["O", 0.881, 0.95, 0.3029], ["O", 0.2292, 0.4011, 0.7583], ["Nb", 0.0133, 0.57, 0.2902], ["O", 0.0347, 0.2924, 0.9428], ["O", 0.8085, 0.1967, 0.8551], ["O", 0.496, 0.7397, 0.8598], ["O", 0.4625, 0.0192, 0.2711], ["O", 0.6397, 0.0884, 0.1353], ["O", 0.2359, 0.9663, 0.6223], ["O", 0.786, 0.1379, 0.2934], ["O", 0.9041, 0.7148, 0.2966], ["O", 0.6203, 0.218, 0.7422], ["O", 0.0671, 0.888, 0.4571], ["O", 0.4353, 0.3122, 0.6789], ["O", 0.1991, 0.0279, 0.9766], ["O", 0.8905, 0.5992, 0.8698]]}, "structure_after_r2scan": {"lattice_angstrom": [[11.817, 0.302, -0.165], [0.302, 11.811, -0.404], [-0.165, -0.404, 12.418]], "sites_fractional": [["O", 0.7508, 0.3454, 0.4187], ["Nb", 0.5134, 0.0673, 0.4221], ["Nb", 0.4906, 0.1053, 0.1563], ["O", 0.7365, 0.7927, 0.5682], ["Nb", 0.8018, 0.0427, 0.1688], ["O", 0.2856, 0.5912, 0.4108], ["O", 0.3375, 0.8085, 0.6942], ["Nb", 0.8687, 0.4951, 0.4686], ["O", 0.1183, 0.4755, 0.3176], ["O", 0.7402, 0.3939, 0.7977], ["Nb", 0.3012, 0.3229, 0.1261], ["O", 0.6645, 0.6465, 0.2505], ["O", 0.9966, 0.0281, 0.9267], ["O", 0.1531, 0.2916, 0.1546], ["O", 0.2779, 0.8145, 0.4382], ["Nb", 0.2651, 0.428, 0.3957], ["O", 0.5008, 0.5813, 0.8459], ["O", 0.5286, 0.4824, 0.0414], ["Nb", 0.9887, 0.6408, 0.9959], ["O", 0.2317, 0.8304, 0.074], ["O", 0.9708, 0.6004, 0.4499], ["Nb", 0.8866, 0.2228, 0.4046], ["O", 0.3281, 0.5698, 0.6766], ["O", 0.1186, 0.0636, 0.1252], ["O", 0.0172, 0.1801, 0.3123], ["O", 0.4209, 0.1277, 0.6965], ["O", 0.8472, 0.689, 0.0619], ["O", 0.9948, 0.3896, 0.7762], ["O", 0.106, 0.714, 0.3352], ["O", 0.4317, 0.0129, 0.0444], ["Nb", 0.1431, 0.3821, 0.8786], ["O", 0.5758, 0.4688, 0.3298], ["Si", 0.577, 0.3539, 0.0554], ["O", 0.5447, 0.6948, 0.423], ["O", 0.63, 0.2974, 0.9454], ["O", 0.717, 0.8897, 0.1744], ["O", 0.8832, 0.4807, 0.2973], ["Si", 0.2423, 0.705, 0.3581], ["O", 0.5105, 0.9187, 0.6337], ["Nb", 0.7289, 0.7367, 0.1507], ["O", 0.3071, 0.7179, 0.2476], ["O", 0.6026, 0.9415, 0.4462], ["O", 0.9543, 0.3534, 0.4759], ["O", 0.3886, 0.97, 0.8395], ["O", 0.0587, 0.8677, 0.1896], ["Si", 0.3187, 0.7351, 0.1234], ["Nb", 0.9825, 0.8549, 0.3104], ["O", 0.1024, 0.5291, 0.9241], ["O", 0.0389, 0.7772, 0.9728], ["Nb", 0.9363, 0.1697, 0.9556], ["Nb", 0.8667, 0.476, 0.7647], ["O", 0.2122, 0.0359, 0.3321], ["Nb", 0.3756, 0.9749, 0.6907], ["O", 0.4755, 0.2737, 0.0909], ["O", 0.6704, 0.35, 0.1543], ["Nb", 0.1612, 0.1691, 0.2589], ["O", 0.8709, 0.1719, 0.0866], ["O", 0.5422, 0.2114, 0.3164], ["Si", 0.6982, 0.2741, 0.8354], ["O", 0.7284, 0.5754, 0.4435], ["O", 0.232, 0.2688, 0.3614], ["O", 0.8508, 0.5197, 0.626], ["O", 0.8748, 0.1305, 0.5028], ["O", 0.335, 0.6152, 0.0513], ["Si", 0.5138, 0.2136, 0.6622], ["Nb", 0.3138, 0.4191, 0.6313], ["O", 0.3903, 0.4052, 0.4907], ["O", 0.1882, 0.4215, 0.5347], ["Nb", 0.4232, 0.6843, 0.7369], ["O", 0.5515, 0.1774, 0.5391], ["Nb", 0.6496, 0.3198, 0.3015], ["Nb", 0.3461, 0.8996, 0.968], ["O", 0.3306, 0.1727, 0.1816], ["Nb", 0.4859, 0.6307, 0.9898], ["Nb", 0.0778, 0.9367, 0.0444], ["Nb", 0.2133, 0.9602, 0.4619], ["O", 0.3299, 0.4228, 0.2401], ["O", 0.6244, 0.6959, 0.0353], ["O", 0.0325, 0.5889, 0.1325], ["O", 0.2662, 0.361, 0.9796], ["Nb", 0.596, 0.8034, 0.5382], ["O", 0.434, 0.7915, 0.0859], ["O", 0.3795, 0.0312, 0.4708], ["Si", 0.6233, 0.5952, 0.3612], ["O", 0.902, 0.9586, 0.0818], ["O", 0.544, 0.7001, 0.6539], ["O", 0.8797, 0.9816, 0.2944], ["O", 0.2268, 0.368, 0.7529], ["Nb", 0.001, 0.574, 0.2865], ["O", 0.0528, 0.2721, 0.9411], ["O", 0.8137, 0.1971, 0.8589], ["O", 0.3986, 0.7576, 0.8898], ["O", 0.4834, 0.0132, 0.2681], ["O", 0.6461, 0.0909, 0.121], ["O", 0.2304, 0.9983, 0.6113], ["O", 0.7746, 0.1836, 0.2804], ["O", 0.887, 0.7337, 0.276], ["O", 0.6243, 0.2106, 0.7423], ["O", 0.0632, 0.9196, 0.4404], ["O", 0.4488, 0.3371, 0.6779], ["O", 0.1993, 0.9566, 0.9379], ["O", 0.8902, 0.5908, 0.8701]]}, "run_times": ["r²SCAN and HSE06 on the channel's crystal in our DFT code (8 atoms): 8 s on 16 vCPUs (Intel Xeon).", "melt and quench of the insulator on the channel with PET-MAD, 10 runs (282 atoms): 1,408 to 6,523 s each on 16 vCPUs (AMD EPYC).", "r²SCAN relaxation of the stack in our DFT code, 10 runs (378 atoms): 264 to 439 s each on 16 vCPUs (AMD EPYC, Intel Xeon).", "melt, quench and vibrations of the glass with PET-MAD, on its energy's gradient, 6 runs (102 atoms): 3,851 to 4,042 s each on 4 vCPUs (AMD EPYC).", "r²SCAN relaxation of the glass in our DFT code, 6 runs (102 atoms): 176 to 1,251 s each on 16 vCPUs (AMD EPYC, Intel Xeon).", "levels of the glass in our DFT code, once with HSE06 and twice with dielectric-dependent PBE0, 6 runs (102 atoms): 224 to 452 s each on 16 vCPUs (AMD EPYC, Intel Xeon)."]}